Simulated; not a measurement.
{"formula": "La2Si2O7", "space_group": "P2_1/c", "property": "electric field gradients and quadrupole couplings", "method": {"name": "r²SCAN", "program": "dft", "known_error": "In our tests on 74 crystals, 83 quadrupole couplings of various elements lay typically 10% from the measured ones, and within 25% four times in five, though small ones can be far off."}, "notes": ["The gradients are for atoms at rest. Vzz is the tensor's principal value of largest size. A coupling is the size of eQVzz/h, for the isotope's tabulated quadrupole moment Q (Stone, IAEA, INDC(NDS)-0833, 2021). A site's number counts its element's sites in the structure's order.", "The remaining notes are on the crystal's structure and ground state.", "A crystal with this formula and space group has been made, but this one began from another, predicted structure, and needn't have the same arrangement of atoms.", "The gap in r²SCAN is typically 20 to 30% too narrow, by our tests."], "caution": "The crystal's structure or ground state is in some doubt; see the notes after the results.", "values": {"sites": {"La": {"Vzz_1e21_V_per_m2": 19.9, "asymmetry": 0.39, "Vzz_axis": "at 65° to its shortest bond (to O)", "isotope": "139La", "quadrupole_coupling_size_MHz": 99.1, "highest_NQR_line_MHz": 20.9}, "Si": {"Vzz_1e21_V_per_m2": 2.22, "asymmetry": 0.49}, "O1": {"Vzz_1e21_V_per_m2": 9.45, "asymmetry": 0.18, "isotope": "17O", "quadrupole_coupling_size_MHz": 5.85, "highest_NQR_line_MHz": 1.74}, "O2": {"Vzz_1e21_V_per_m2": 4.97, "asymmetry": 0.26, "isotope": "17O", "quadrupole_coupling_size_MHz": 3.08, "highest_NQR_line_MHz": 0.911}, "O3": {"Vzz_1e21_V_per_m2": 4.5, "asymmetry": 0.18, "isotope": "17O", "quadrupole_coupling_size_MHz": 2.78, "highest_NQR_line_MHz": 0.829}, "O4": {"Vzz_1e21_V_per_m2": 4.99, "asymmetry": 0.36, "isotope": "17O", "quadrupole_coupling_size_MHz": 3.09, "highest_NQR_line_MHz": 0.905}}}, "structure": {"cell": {"a": 4.713, "b": 11.574, "c": 5.885, "beta": 95.57}, "sites": [["La", "4e", 0.3769, 0.1478, 0.5942], ["Si", "4e", 0.1382, 0.6086, 0.3656], ["O", "2a", 0, 0, 0], ["O", "4e", 0.1194, 0.1938, 0.2323], ["O", "4e", 0.2839, 0.5556, 0.1463], ["O", "4e", 0.3681, 0.6773, 0.5384]], "relaxed_in": "r²SCAN", "starting_structure": "a calculated one from the Open Quantum Materials Database"}, "ground_state": {"method": "r²SCAN", "program": "dft", "energy_above_hull_meV_per_atom": 57, "magnetic_order": "none"}, "notes_on_the_results": {"notes": ["The remaining notes are on the crystal's structure and ground state.", "The crystal lies 57 meV per atom above another structure of this formula, in space group P4_1."]}, "run_times": {"this_property": ["r²SCAN single point with electric field gradients (22 atoms, 120 k-points): 7 s on 16 vCPUs (AMD EPYC)."]}}